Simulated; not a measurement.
{"formula": "Sr2InSn5", "space_group": "Immm", "property": "Mössbauer parameters", "of": {"nucleus": "119Sn"}, "method": {"name": "r²SCAN", "program": "dft", "known_error": "In our tests its isomer shifts missed 27 measured ones by 0.12 mm/s on average, and its splittings were typically a quarter off, and too large for tin(II)."}, "notes": ["The parameters are for atoms at rest. Velocities are for the γ ray of 23.87 keV. The splitting has the sign of eQVzz, for the excited level's tabulated quadrupole moment Q of −132 mb (Stone, IAEA, INDC(NDS)-0833, 2021). A site's number counts its element's sites in the structure's order.", "The isomer shift is against CaSnO₃ or SnO₂, from the density at the nucleus by a straight line that is fitted to the measured shifts of 27 sites. How well it ranks similar crystals hasn't been tested.", "Spin–orbit coupling is left out, which can move the gradients at and beside In and Sn. In our tests it moved some heavy elements' by next to nothing, and Bi's in Bi₂Se₃ by over half.", "The remaining notes are on the crystal's structure and ground state.", "r²SCAN puts grey tin, the reference for Sn, about 0.1 eV per atom too far below white tin, the metal (against the real difference in Mehl et al., arXiv:2010.07168). So a metal's formation energy can be about 0.1 eV too high for each Sn atom, as our fit to measured intermetallics also finds, with a wide scatter. That changes its energy above the hull only where elemental Sn is a competing phase."], "values": {"sites": {"Sn1": {"isomer_shift_mm_per_s": 2.38, "quadrupole_splitting_mm_per_s": -0.95, "Vzz_1e21_V_per_m2": 11.3, "asymmetry": 0.3, "Vzz_axis": "along c"}, "Sn2": {"isomer_shift_mm_per_s": 2.35, "quadrupole_splitting_mm_per_s": 1.11, "Vzz_1e21_V_per_m2": -13.1, "asymmetry": 0.41, "Vzz_axis": "at 56° to its shortest bond (to In)"}}, "mean_isomer_shift_mm_per_s": 2.36}, "structure": {"cell": {"a": 6.322, "b": 6.71, "c": 10.772}, "sites": [["Sr", "4g", 0, 0.2517, 0], ["In", "2b", 0, 0.5, 0.5], ["Sn", "2c", 0.5, 0.5, 0], ["Sn", "8m", 0.2504, 0, 0.2482]], "relaxed_in": "r²SCAN", "starting_structure": "a calculated one from the Alexandria database"}, "ground_state": {"method": "r²SCAN", "program": "dft", "energy_above_hull_meV_per_atom": 123, "magnetic_order": "none"}, "notes_on_the_results": {"notes": ["By Löwdin's projections, Sn1's valence shell holds 1.46 s and 2.55 p electrons, of which the p orbital along the axis of Vzz holds 0.73 electrons, and the two across it 0.91 each on average; Sn2's valence shell holds 1.45 s and 2.55 p electrons, of which the p orbital along the axis of Vzz holds 0.96 electrons, and the two across it 0.79 each on average. These counts move charge from anions to cations, so they compare only between sites with like neighbours, and to about 0.03 electron. In our tests an imbalance of under 0.2 electron followed the gradient poorly. In a few test crystals an s electron was worth about +3.6 mm/s of shift, and a p electron −0.4."]}, "run_times": {"this_property": ["r²SCAN single point with electric field gradients, 2 runs (8 atoms): 10 s (800 k-points) and 19 s (1,944 k-points) on 16 vCPUs (AMD EPYC).", "r²SCAN single point (8 atoms, 432 k-points): 28 s on 4 vCPUs (AMD EPYC).", "Together these used 9.6 vCPU-minutes."]}}